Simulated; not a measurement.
{"material": "amorphous SiO₂/largely crystalline HfO₂ with an oxide layer of 50% V and 50% Y", "family": "dipole layers between amorphous silica and largely crystalline hafnia", "design": {"dopant": "V", "codopant": "Y", "share": 50}, "added_cations_1e14_per_cm2": {"V": 3.63, "Y": 3.63}, "method": "Learned potentials made this structure. NEP89 quenched the two films, and PET-MAD relaxed them, and then, with every mass set to 25 u, melted the middle of the stack at 5000 K, held it at 3200 K for 4.5 ps, cooled it to 1400 K in 9 ps and then to 100 K, and relaxed it. r²SCAN at 500 eV (PAW, Γ point, dipole correction) then relaxed it for up to 12 steps, towards 0.12 eV/Å. Atoms tagged 0 stayed where the potentials put them, and those tagged 2 moved as one body. The undoped stacks' and crystalline oxides' values were calculated beforehand in the DFT code, with the same PAW files. A threshold shift is the vacuum step of a blank, which is the same stack with a layer of HfO₂, less this stack's.", "check_against_measurements": "This method missed its check: for six elements, differences between mean shifts were 0.32 V off, where 0.25 was allowed and predicting no change gives 0.44. That supports a large change's direction, and not its size. The other quantities are unchecked. No measured shift was compared for V. Measured with Y alone, in other stacks: −0.14 V for 0.1 nm of its oxide, and −0.22 V for 0.7 nm (Zheng et al., IEEE Transactions on Electron Devices, 2022).", "limits": "There is no silicon channel, gate metal or fixed charge, and the layer was put at the interface by hand. The potentials have no explicit long-range electrostatics. PET-MAD's energies favour large dipoles more than r²SCAN's do, so it probably exaggerates differences between layers. The slab's free faces can set its gap. The melt's height is fixed by an assumed volume for each oxide, which the added thickness mostly repeats.", "note": "This is one small glass. Its step scatters from glass to glass by 0.6 to 1.2 V, depending on the layer, so only the mean of many is a prediction. A state's shares are as the DFT code divides it among the atoms, and another division would give other shares.", "zero_of_the_shifts": "The blank only adds HfO₂ to HfO₂, which should shift nothing, yet its vacuum step lies 0.26 ± 0.05 V from that of the stack with no layer, for an unknown cause. So the zero of these shifts is unsure by about that much, and those from the blank were mostly more negative than the measured ones. This layer's mean shift is negative from the blank and positive from the stack with no layer, so the calculation doesn't show which way it moves a threshold.", "threshold_shift_of_all_cells_V": {"mean": -0.261, "standard_error": 0.068, "cells": 127, "mean_from_the_stack_with_no_layer": 0.007}, "r2SCAN": {"vacuum_step_hafnia_less_silica_eV": -1.318, "slab_gap_eV": 1.833, "highest_filled_state_shares": {"Si": 0.01, "O": 0.95, "Hf": 0.01, "Y": 0.02, "V": 0.01}, "lowest_empty_state_shares": {"Si": 0.0, "O": 0.24, "Hf": 0.03, "Y": 0.0, "V": 0.73}, "threshold_shift_V": -0.376, "largest_force_left_eV_per_angstrom": 0.079, "dopants": {"V": {"effective_coordination_number": 4.2, "oxygen_bond_angstrom": 1.761, "share_of_its_oxygens_on_Si": 0.11, "share_of_its_oxygens_on_Hf": 0.79}, "Y": {"effective_coordination_number": 5.14, "oxygen_bond_angstrom": 2.228, "share_of_its_oxygens_on_Si": 0.26, "share_of_its_oxygens_on_Hf": 0.68}}, "Si_O_Si_bridges": 44, "oxygens_on_one_Si": 8, "O_O_bonds": 0}, "structure_from_the_learned_potentials": {"cell_angstrom": [10.5, 10.5, 30.0], "elements": "Si O O O O O Si O O O O O Si Si O Si O O O Si O O O Si O Si Si Si O O Si Si O Si Si Si O O O Si Si O Si O O Si O O O O O Si O Si O O O O Si O Si O Si O O O O O O O O O O O O O O O Hf Hf O O O O O Hf Hf Hf Hf O O O O O O O Hf O Hf Hf O Hf O Hf Hf O O O O O Hf O O O O O O Hf O O O Hf O O Hf Hf O Hf O O Hf O Hf Hf O Hf O O O O O O Hf Hf Y O O V O O O Y O O V O O V Y O O O O O V O Y O", "tags": "110111110011111110000100100001110110001000001000001010101010001011100111111222121221212111212211212222212221112112122112121111122212212211122211111111111111111111111111", "positions_angstrom": [[7.308, 6.154, 15.975], [10.158, 3.688, 12.092], [5.498, 1.942, 7.972], [4.991, 7.517, 11.847], [3.16, 10.455, 18.95], [3.492, 8.253, 9.82], [2.649, 6.905, 9.579], [2.031, 3.225, 14.185], [8.62, 5.064, 6.872], [3.021, 6.167, 8.178], [3.264, 1.428, 12.67], [7.572, 3.411, 10.712], [4.817, 8.624, 10.666], [7.134, 2.5, 11.984], [4.506, 5.093, 12.995], [5.701, 4.395, 14.032], [3.189, 5.907, 10.828], [2.45, 4.68, 5.969], [6.457, 4.384, 8.201], [3.416, 8.642, 6.433], [3.221, 0.674, 7.612], [8.182, 5.744, 9.476], [1.993, 8.897, 7.229], [6.089, 3.212, 7.149], [6.268, 7.277, 16.591], [8.752, 9.887, 7.494], [2.376, 6.126, 6.663], [6.188, 8.374, 7.984], [5.011, 3.895, 6.146], [3.777, 1.619, 10.08], [9.565, 4.869, 13.084], [4.325, 1.07, 11.516], [9.232, 0.253, 6.194], [7.568, 5.042, 10.812], [1.976, 1.701, 13.666], [0.744, 7.982, 7.755], [3.233, 3.182, 7.964], [9.786, 8.64, 7.666], [1.12, 7.444, 9.294], [7.53, 5.58, 7.988], [8.826, 3.444, 6.773], [0.48, 1.343, 7.812], [0.002, 1.269, 6.252], [3.533, 9.895, 5.402], [8.342, 5.522, 12.149], [3.462, 3.5, 6.365], [7.404, 2.807, 6.302], [4.726, 8.61, 7.366], [8.807, 0.345, 8.813], [3.287, 2.171, 5.458], [5.955, 5.382, 10.814], [3.953, 1.818, 8.513], [8.469, 1.634, 12.344], [2.821, 0.724, 6.005], [0.591, 1.351, 12.859], [9.991, 2.781, 5.845], [5.816, 1.636, 11.712], [9.069, 2.975, 8.315], [4.684, 5.949, 11.592], [6.768, 6.92, 7.566], [9.789, 1.638, 8.872], [0.836, 6.633, 6.825], [9.999, 2.103, 11.93], [7.237, 9.408, 7.32], [4.563, 9.993, 11.414], [10.317, 1.758, 10.374], [9.16, 4.165, 14.496], [3.229, 7.18, 5.752], [1.272, 0.677, 5.491], [6.526, 5.625, 14.671], [6.704, 3.526, 13.143], [6.056, 8.595, 9.598], [6.423, 9.785, 17.688], [0.159, 5.487, 17.192], [8.898, 2.007, 20.942], [10.072, 5.445, 24.548], [2.015, 5.451, 24.588], [7.584, 3.703, 22.78], [10.195, 7.563, 16.727], [0.867, 0.195, 24.168], [1.449, 7.347, 15.55], [10.11, 3.694, 22.591], [2.017, 8.944, 24.588], [2.86, 5.448, 17.924], [4.817, 5.457, 24.529], [10.194, 0.22, 20.441], [3.448, 8.95, 23.053], [10.441, 3.476, 20.515], [3.977, 3.901, 16.695], [1.191, 3.531, 18.642], [4.819, 1.956, 24.531], [8.996, 7.014, 18.882], [10.109, 7.197, 22.592], [4.858, 7.202, 22.571], [3.019, 2.264, 17.003], [6.82, 3.885, 20.193], [8.7, 5.452, 23.076], [1.01, 7.603, 18.632], [8.7, 1.953, 23.075], [0.868, 7.197, 24.17], [7.586, 7.204, 22.78], [6.108, 0.205, 24.163], [4.817, 8.954, 24.527], [1.766, 0.814, 17.108], [0.869, 3.696, 24.17], [2.329, 0.197, 22.77], [4.857, 3.7, 22.575], [3.492, 8.961, 20.969], [8.922, 8.829, 20.841], [8.957, 5.531, 20.96], [6.11, 3.704, 24.163], [9.12, 3.699, 18.945], [5.987, 9.197, 20.317], [7.257, 5.454, 24.592], [3.705, 2.016, 20.969], [2.332, 3.7, 22.773], [10.073, 8.953, 24.547], [7.663, 8.782, 19.122], [6.469, 6.879, 19.451], [2.019, 1.946, 24.587], [1.019, 8.942, 20.763], [6.11, 7.204, 24.16], [4.054, 5.461, 20.827], [7.165, 9.767, 15.092], [4.768, 7.366, 20.406], [7.783, 5.354, 19.226], [8.525, 0.26, 19.184], [3.449, 1.949, 23.056], [7.26, 1.956, 24.598], [7.582, 0.206, 22.781], [4.842, 3.599, 20.313], [7.257, 8.956, 24.593], [3.448, 5.452, 23.055], [4.59, 0.227, 20.394], [2.329, 7.2, 22.768], [8.7, 8.955, 23.074], [0.778, 10.253, 18.728], [5.135, 3.43, 15.165], [3.545, 7.845, 18.855], [4.856, 0.203, 22.574], [10.077, 1.946, 24.544], [10.108, 0.193, 22.588], [10.284, 7.188, 20.449], [7.668, 2.106, 19.163], [8.731, 0.251, 16.38], [7.578, 5.057, 17.163], [0.259, 5.909, 13.282], [1.319, 5.17, 18.474], [3.55, 5.562, 15.553], [4.556, 9.08, 15.655], [8.736, 6.803, 15.663], [2.172, 5.358, 13.886], [0.888, 1.79, 20.576], [7.839, 2.113, 17.185], [1.435, 9.173, 14.89], [2.182, 9.368, 16.689], [1.962, 0.588, 14.911], [2.101, 9.025, 19.344], [3.402, 7.416, 16.676], [10.249, 9.27, 15.265], [4.938, 3.976, 18.38], [1.895, 8.786, 13.409], [10.499, 1.604, 16.618], [8.924, 8.941, 17.464], [6.127, 9.033, 16.164], [5.833, 1.58, 19.653], [9.41, 3.608, 16.527], [0.922, 5.435, 20.249]]}, "structure_after_r2SCAN": {"cell_angstrom": [10.5, 10.5, 30.0], "elements": "Si O O O O O Si O O O O O Si Si O Si O O O Si O O O Si O Si Si Si O O Si Si O Si Si Si O O O Si Si O Si O O Si O O O O O Si O Si O O O O Si O Si O Si O O O O O O O O O O O O O O O Hf Hf O O O O O Hf Hf Hf Hf O O O O O O O Hf O Hf Hf O Hf O Hf Hf O O O O O Hf O O O O O O Hf O O O Hf O O Hf Hf O Hf O O Hf O Hf Hf O Hf O O O O O O Hf Hf Y O O V O O O Y O O V O O V Y O O O O O V O Y O", "tags": "110111110011111110000100100001110110001000001000001010101010001011100111111222121221212111212211212222212221112112122112121111122212212211122211111111111111111111111111", "positions_angstrom": [[7.007, 6.815, 15.581], [10.121, 3.978, 11.958], [5.498, 1.942, 7.972], [4.958, 7.583, 11.834], [2.637, 11.277, 18.678], [3.49, 8.297, 9.803], [2.639, 6.958, 9.547], [2.174, 3.605, 13.96], [8.62, 5.064, 6.872], [3.021, 6.167, 8.178], [3.409, 1.623, 12.682], [7.534, 3.544, 10.793], [4.81, 8.695, 10.652], [7.153, 2.616, 12.064], [4.544, 5.099, 12.803], [5.676, 4.608, 13.968], [3.147, 5.983, 10.834], [2.45, 4.68, 5.969], [6.457, 4.384, 8.201], [3.416, 8.642, 6.433], [3.221, 0.674, 7.612], [8.245, 5.77, 9.427], [1.993, 8.897, 7.229], [6.089, 3.212, 7.149], [5.826, 7.904, 15.945], [8.752, 9.887, 7.494], [2.376, 6.126, 6.663], [6.188, 8.374, 7.984], [5.011, 3.895, 6.146], [3.823, 1.666, 10.088], [9.545, 5.216, 12.921], [4.41, 1.152, 11.519], [9.232, 0.253, 6.194], [7.543, 5.169, 10.752], [2.086, 2.059, 13.551], [0.744, 7.982, 7.755], [3.233, 3.182, 7.964], [9.786, 8.64, 7.666], [1.111, 7.468, 9.295], [7.53, 5.58, 7.988], [8.826, 3.444, 6.773], [0.48, 1.343, 7.812], [0.002, 1.269, 6.252], [3.533, 9.895, 5.402], [8.242, 5.771, 12.059], [3.462, 3.5, 6.365], [7.404, 2.807, 6.302], [4.726, 8.61, 7.366], [8.807, 0.345, 8.813], [3.287, 2.171, 5.458], [5.942, 5.54, 10.617], [3.953, 1.818, 8.513], [8.554, 1.867, 12.468], [2.821, 0.724, 6.005], [0.725, 1.731, 12.729], [9.991, 2.781, 5.845], [5.927, 1.662, 11.688], [9.069, 2.975, 8.315], [4.708, 6.029, 11.484], [6.768, 6.92, 7.566], [9.789, 1.638, 8.872], [0.836, 6.633, 6.825], [10.027, 2.377, 11.887], [7.237, 9.408, 7.32], [4.569, 10.061, 11.414], [10.264, 1.869, 10.371], [9.138, 4.622, 14.349], [3.229, 7.18, 5.752], [1.272, 0.677, 5.491], [6.451, 5.971, 14.32], [6.662, 3.537, 13.286], [6.05, 8.626, 9.594], [5.733, 10.279, 17.301], [-0.348, 6.331, 16.899], [8.409, 2.801, 20.604], [9.588, 6.257, 24.203], [1.531, 6.262, 24.242], [7.099, 4.514, 22.434], [9.728, 8.41, 16.482], [0.383, 1.007, 23.823], [1.05, 8.097, 15.32], [9.626, 4.506, 22.246], [1.532, 9.756, 24.242], [2.352, 6.158, 17.54], [4.333, 6.268, 24.184], [9.694, 0.986, 20.098], [2.964, 9.761, 22.708], [9.946, 4.261, 20.17], [3.547, 4.579, 16.417], [0.559, 4.372, 18.246], [4.334, 2.768, 24.186], [8.471, 7.863, 18.495], [9.625, 8.008, 22.246], [4.374, 8.013, 22.226], [2.552, 3.02, 16.921], [6.323, 4.666, 19.882], [8.216, 6.264, 22.73], [0.487, 8.246, 18.347], [8.216, 2.764, 22.73], [0.384, 8.009, 23.825], [7.101, 8.016, 22.435], [5.624, 1.016, 23.818], [4.333, 9.766, 24.182], [1.386, 1.476, 16.899], [0.385, 4.508, 23.825], [1.845, 1.008, 22.424], [4.373, 4.512, 22.23], [3.017, 9.761, 20.611], [8.438, 9.596, 20.511], [8.428, 6.366, 20.603], [5.626, 4.515, 23.817], [8.581, 4.478, 18.659], [5.504, 10.0, 19.979], [6.773, 6.266, 24.247], [3.238, 2.828, 20.63], [1.848, 4.512, 22.428], [9.588, 9.764, 24.202], [7.148, 9.589, 18.737], [5.947, 7.673, 19.053], [1.535, 2.758, 24.242], [0.56, 9.696, 20.379], [5.626, 8.016, 23.814], [3.562, 6.267, 20.5], [6.612, 10.578, 14.688], [4.303, 8.166, 20.082], [7.266, 6.151, 18.884], [7.949, 1.006, 18.957], [2.965, 2.761, 22.71], [6.776, 2.768, 24.252], [7.097, 1.018, 22.436], [4.36, 4.421, 19.974], [6.773, 9.767, 24.248], [2.964, 6.263, 22.71], [4.12, 1.042, 20.063], [1.845, 8.011, 22.423], [8.215, 9.767, 22.729], [0.22, 10.974, 18.393], [4.96, 3.926, 15.2], [3.049, 8.549, 18.542], [4.372, 1.014, 22.229], [9.593, 2.758, 24.199], [9.624, 1.004, 22.243], [9.768, 7.984, 20.107], [7.177, 2.868, 18.824], [8.358, 1.052, 15.748], [7.236, 5.822, 16.849], [0.243, 6.265, 12.978], [0.808, 6.032, 18.16], [3.164, 6.164, 15.143], [4.025, 9.667, 15.184], [8.378, 7.591, 15.298], [2.186, 5.627, 13.328], [0.388, 2.573, 20.184], [7.536, 2.784, 16.869], [1.138, 9.775, 14.661], [1.761, 9.944, 16.73], [1.917, 1.075, 14.864], [1.664, 9.771, 18.95], [3.025, 8.03, 16.371], [9.958, 10.066, 14.98], [4.504, 4.913, 18.058], [1.524, 9.516, 13.14], [10.177, 2.264, 16.254], [8.359, 9.827, 17.02], [5.614, 9.694, 15.696], [5.298, 2.379, 19.196], [9.203, 4.266, 16.43], [0.42, 6.198, 19.958]]}, "run_times": ["melt and quench of 2 cells with the learned potential PET-MAD, 64 runs (168 atoms): 2,280 to 5,525 s each on 4 vCPUs (AMD EPYC, Intel Xeon).", "r²SCAN relaxation, 128 runs (168 atoms): 89 to 735 s each on 16 vCPUs (AMD EPYC, Intel Xeon).", "HSE06 single point, 4 runs (168 atoms): 454 to 712 s each on 16 vCPUs (AMD EPYC)."]}